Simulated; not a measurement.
{"material": "amorphous Ge₀.₆Ti₀.₄O₂ on GaN", "family": "amorphous insulators on GaN and silicon carbide", "design": {"channel": "GaN", "host": "Ge", "guest": "Ti", "share": 0.4, "nitrogen": 0}, "what": "one periodic stack of amorphous Ge₀.₆Ti₀.₄O₂ and GaN(0001), with two interfaces", "formula": "Ga120Ti16Ge24H18N120O89", "method": "Quenched from the melt with the learned potential PET-MAD, and partly relaxed in r²SCAN with the channel's inner planes held. The barriers use this stack's line-up, HSE06 edges for the channel, and dielectric-dependent PBE0 edges for the vibrating glass. The channel is two mirrored halves, whose backs are capped with hydrogen and face each other across a gap.", "check_against_measurements": {"summary": "Barriers for holes were compared with 18 photoemission values from three groups, mostly of simple oxides on GaN. A change of insulator within one group's values was 0.63 eV off, against 1.03 eV for predicting no change, but among the metal oxides alone it was hardly better than predicting no change. Barriers for electrons failed the same check (1.6 eV off, no better than no change), and oxynitrides, the interface's own dipole and the other properties are unchecked.", "properties": {"barrier for holes": {"bar": "missed, with an error in a change of 0.63 eV, where 0.5 was allowed and predicting no change gives 1.03", "least_change_taken_as_resolved": "0.65 eV"}}, "failed": {"barrier for electrons": "an error in a change of 1.63 eV, against a bar of 0.50 and 1.60 for predicting no change"}}, "known_limit": "Against 12 measured cases on GaN and SiC, ten of this method's conduction edges were within about 0.8 eV, as often high as low. MgO's was about 3 eV too low, and that of an oxide of Al and Ti 1.5 eV too high. So a change in the barrier for electrons between insulators was no better than predicting none.", "caveats": ["By our own rule, a cell is partly crystallised if its cations' strongest Bragg peak is over half a perfect crystal's. Glassy ones have 0.15 to 0.4 of it, and some lie between.", "The hybrid's gaps of these glasses can miss those of real films by about 2 eV either way. Silica's is 9.9 eV against a measured 8.9 (Afanas'ev and Stesmans, 2000), and MgO's barriers on GaN are 2.3 eV for holes and 0.1 for electrons, against a measured 1.2 and 2.8 (Supardan and colleagues, 2019)."], "quench_ps": 13.8, "partly_crystallised": false, "strongest_bragg_peak_of_the_cations": 0.304, "barriers_ev": {"electrons": 1.334, "holes": 2.049}, "r2scan_gap_at_one_k_point_ev": 2.32, "largest_force_left_ev_angstrom": 0.054, "structure_from_learned_potential": {"lattice_angstrom": [[9.567, 5.524, 0.0], [-9.567, 5.524, 0.0], [0.0, 0.0, 48.481]], "sites_fractional": [["Ga", 0.9933, 0.5003, 0.5784], ["Ga", 0.1592, 0.8304, 0.5803], ["Ga", 0.992, 0.9969, 0.5789], ["Ga", 0.1639, 0.3304, 0.5724], ["Ga", 0.3287, 0.6672, 0.5778], ["Ga", 0.3281, 0.1673, 0.5777], ["Ga", 0.5007, 0.4996, 0.5774], ["Ga", 0.6608, 0.8293, 0.5793], ["Ga", 0.495, 0.9992, 0.5798], ["Ga", 0.6611, 0.3297, 0.5797], ["Ga", 0.8267, 0.6626, 0.5778], ["Ga", 0.8271, 0.1646, 0.5801], ["N", 0.1613, 0.666, 0.5651], ["N", 0.3259, 0.9977, 0.5664], ["N", 0.1587, 0.1619, 0.5643], ["N", 0.3319, 0.4986, 0.5653], ["N", 0.4964, 0.8325, 0.5656], ["N", 0.497, 0.332, 0.5642], ["N", 0.6635, 0.6663, 0.5644], ["N", 0.8264, 0.9987, 0.566], ["N", 0.662, 0.1643, 0.5658], ["N", 0.8246, 0.4957, 0.5647], ["N", 0.994, 0.8321, 0.5656], ["N", 0.9966, 0.3327, 0.5661], ["Ga", 0.1658, 0.6671, 0.5253], ["Ga", 0.3324, 0.9991, 0.5259], ["Ga", 0.1658, 0.1645, 0.5243], ["Ga", 0.3349, 0.5012, 0.5245], ["Ga", 0.5004, 0.8341, 0.5255], ["Ga", 0.5005, 0.3333, 0.5249], ["Ga", 0.6669, 0.6672, 0.5249], ["Ga", 0.8322, 0.9999, 0.5257], ["Ga", 0.6657, 0.1665, 0.5258], ["Ga", 0.8313, 0.4992, 0.5251], ["Ga", 0.9996, 0.8333, 0.5255], ["Ga", 0.9978, 0.3332, 0.5249], ["N", 0.0, 0.5, 0.512], ["N", 0.1667, 0.8333, 0.512], ["N", 0.0, 0.0, 0.512], ["N", 0.1667, 0.3333, 0.512], ["N", 0.3333, 0.6667, 0.512], ["N", 0.3333, 0.1667, 0.512], ["N", 0.5, 0.5, 0.512], ["N", 0.6667, 0.8333, 0.512], ["N", 0.5, 0.0, 0.512], ["N", 0.6667, 0.3333, 0.512], ["N", 0.8333, 0.6667, 0.512], ["N", 0.8333, 0.1667, 0.512], ["Ga", 0.0, 0.5, 0.4716], ["Ga", 0.1667, 0.8333, 0.4716], ["Ga", 0.0, 0.0, 0.4716], ["Ga", 0.1667, 0.3333, 0.4716], ["Ga", 0.3333, 0.6667, 0.4716], ["Ga", 0.3333, 0.1667, 0.4716], ["Ga", 0.5, 0.5, 0.4716], ["Ga", 0.6667, 0.8333, 0.4716], ["Ga", 0.5, 0.0, 0.4716], ["Ga", 0.6667, 0.3333, 0.4716], ["Ga", 0.8333, 0.6667, 0.4716], ["Ga", 0.8333, 0.1667, 0.4716], ["N", 0.1667, 0.6667, 0.4584], ["N", 0.3333, 1.0, 0.4584], ["N", 0.1667, 0.1667, 0.4584], ["N", 0.3333, 0.5, 0.4584], ["N", 0.5, 0.8333, 0.4584], ["N", 0.5, 0.3333, 0.4584], ["N", 0.6667, 0.6667, 0.4584], ["N", 0.8333, 1.0, 0.4584], ["N", 0.6667, 0.1667, 0.4584], ["N", 0.8333, 0.5, 0.4584], ["N", 0.0, 0.8333, 0.4584], ["N", 1.0, 0.3333, 0.4584], ["Ga", 0.1667, 0.6667, 0.418], ["Ga", 0.3333, 1.0, 0.418], ["Ga", 0.1667, 0.1667, 0.418], ["Ga", 0.3333, 0.5, 0.418], ["Ga", 0.5, 0.8333, 0.418], ["Ga", 0.5, 0.3333, 0.418], ["Ga", 0.6667, 0.6667, 0.418], ["Ga", 0.8333, 1.0, 0.418], ["Ga", 0.6667, 0.1667, 0.418], ["Ga", 0.8333, 0.5, 0.418], ["Ga", 0.0, 0.8333, 0.418], ["Ga", 1.0, 0.3333, 0.418], ["N", 0.0, 0.5, 0.4048], ["N", 0.1667, 0.8333, 0.4048], ["N", 0.0, 0.0, 0.4048], ["N", 0.1667, 0.3333, 0.4048], ["N", 0.3333, 0.6667, 0.4048], ["N", 0.3333, 0.1667, 0.4048], ["N", 0.5, 0.5, 0.4048], ["N", 0.6667, 0.8333, 0.4048], ["N", 0.5, 0.0, 0.4048], ["N", 0.6667, 0.3333, 0.4048], ["N", 0.8333, 0.6667, 0.4048], ["N", 0.8333, 0.1667, 0.4048], ["Ga", 0.0, 0.5, 0.3645], ["Ga", 0.1667, 0.8333, 0.3645], ["Ga", 0.0, 0.0, 0.3645], ["Ga", 0.1667, 0.3333, 0.3645], ["Ga", 0.3333, 0.6667, 0.3645], ["Ga", 0.3333, 0.1667, 0.3645], ["Ga", 0.5, 0.5, 0.3645], ["Ga", 0.6667, 0.8333, 0.3645], ["Ga", 0.5, 0.0, 0.3645], ["Ga", 0.6667, 0.3333, 0.3645], ["Ga", 0.8333, 0.6667, 0.3645], ["Ga", 0.8333, 0.1667, 0.3645], ["N", 0.1667, 0.6667, 0.3512], ["N", 0.3333, 1.0, 0.3512], ["N", 0.1667, 0.1667, 0.3512], ["N", 0.3333, 0.5, 0.3512], ["N", 0.5, 0.8333, 0.3512], ["N", 0.5, 0.3333, 0.3512], ["N", 0.6667, 0.6667, 0.3512], ["N", 0.8333, 1.0, 0.3512], ["N", 0.6667, 0.1667, 0.3512], ["N", 0.8333, 0.5, 0.3512], ["N", 0.0, 0.8333, 0.3512], ["N", 1.0, 0.3333, 0.3512], ["H", 0.3333, 1.0, 0.3302], ["H", 0.1667, 0.1667, 0.3302], ["H", 0.3333, 0.5, 0.3302], ["H", 0.5, 0.8333, 0.3302], ["H", 0.6667, 0.6667, 0.3302], ["H", 0.6667, 0.1667, 0.3302], ["H", 0.8333, 0.5, 0.3302], ["H", 0.0, 0.8333, 0.3302], ["H", 1.0, 0.3333, 0.3302], ["Ga", 0.0001, 0.4984, 0.0015], ["Ga", 0.1706, 0.8387, 0.0006], ["Ga", 0.9993, 0.0025, 0.001], ["Ga", 0.1687, 0.3422, 0.0012], ["Ga", 0.3288, 0.6632, 0.9964], ["Ga", 0.3368, 0.1782, 0.0005], ["Ga", 0.4993, 0.4935, 0.0051], ["Ga", 0.6662, 0.8318, 0.9999], ["Ga", 0.5018, 0.0006, 0.999], ["Ga", 0.6709, 0.3356, 0.9997], ["Ga", 0.8409, 0.6725, 0.999], ["Ga", 0.8349, 0.1656, 0.0025], ["N", 0.1669, 0.6678, 0.0126], ["N", 0.3381, 0.0091, 0.0127], ["N", 0.1674, 0.1733, 0.0128], ["N", 0.3404, 0.5055, 0.0143], ["N", 0.4983, 0.8315, 0.0124], ["N", 0.5082, 0.3335, 0.0155], ["N", 0.6686, 0.6638, 0.0127], ["N", 0.8308, 0.9959, 0.0144], ["N", 0.6676, 0.1686, 0.0128], ["N", 0.8328, 0.503, 0.0133], ["N", 0.003, 0.8373, 0.0144], ["N", 0.9995, 0.3326, 0.0151], ["Ga", 0.1673, 0.6669, 0.053], ["Ga", 0.3344, 0.0013, 0.0531], ["Ga", 0.1666, 0.1674, 0.0534], ["Ga", 0.3338, 0.5017, 0.0542], ["Ga", 0.4994, 0.8326, 0.0526], ["Ga", 0.5014, 0.3326, 0.0549], ["Ga", 0.6684, 0.6673, 0.0535], ["Ga", 0.8329, 0.9988, 0.054], ["Ga", 0.6662, 0.1669, 0.0533], ["Ga", 0.8328, 0.5006, 0.0533], ["Ga", 0.0003, 0.8334, 0.0538], ["Ga", 0.9998, 0.3332, 0.0544], ["N", 0.0, 0.5, 0.0668], ["N", 0.1667, 0.8333, 0.0668], ["N", 0.0, 0.0, 0.0668], ["N", 0.1667, 0.3333, 0.0668], ["N", 0.3333, 0.6667, 0.0668], ["N", 0.3333, 0.1667, 0.0668], ["N", 0.5, 0.5, 0.0668], ["N", 0.6667, 0.8333, 0.0668], ["N", 0.5, 0.0, 0.0668], ["N", 0.6667, 0.3333, 0.0668], ["N", 0.8333, 0.6667, 0.0668], ["N", 0.8333, 0.1667, 0.0668], ["Ga", 0.0, 0.5, 0.1071], ["Ga", 0.1667, 0.8333, 0.1071], ["Ga", 0.0, 0.0, 0.1071], ["Ga", 0.1667, 0.3333, 0.1071], ["Ga", 0.3333, 0.6667, 0.1071], ["Ga", 0.3333, 0.1667, 0.1071], ["Ga", 0.5, 0.5, 0.1071], ["Ga", 0.6667, 0.8333, 0.1071], ["Ga", 0.5, 0.0, 0.1071], ["Ga", 0.6667, 0.3333, 0.1071], ["Ga", 0.8333, 0.6667, 0.1071], ["Ga", 0.8333, 0.1667, 0.1071], ["N", 0.1667, 0.6667, 0.1203], ["N", 0.3333, 1.0, 0.1203], ["N", 0.1667, 0.1667, 0.1203], ["N", 0.3333, 0.5, 0.1203], ["N", 0.5, 0.8333, 0.1203], ["N", 0.5, 0.3333, 0.1203], ["N", 0.6667, 0.6667, 0.1203], ["N", 0.8333, 1.0, 0.1203], ["N", 0.6667, 0.1667, 0.1203], ["N", 0.8333, 0.5, 0.1203], ["N", 0.0, 0.8333, 0.1203], ["N", 1.0, 0.3333, 0.1203], ["Ga", 0.1667, 0.6667, 0.1607], ["Ga", 0.3333, 1.0, 0.1607], ["Ga", 0.1667, 0.1667, 0.1607], ["Ga", 0.3333, 0.5, 0.1607], ["Ga", 0.5, 0.8333, 0.1607], ["Ga", 0.5, 0.3333, 0.1607], ["Ga", 0.6667, 0.6667, 0.1607], ["Ga", 0.8333, 1.0, 0.1607], ["Ga", 0.6667, 0.1667, 0.1607], ["Ga", 0.8333, 0.5, 0.1607], ["Ga", 0.0, 0.8333, 0.1607], ["Ga", 1.0, 0.3333, 0.1607], ["N", 0.0, 0.5, 0.1739], ["N", 0.1667, 0.8333, 0.1739], ["N", 0.0, 0.0, 0.1739], ["N", 0.1667, 0.3333, 0.1739], ["N", 0.3333, 0.6667, 0.1739], ["N", 0.3333, 0.1667, 0.1739], ["N", 0.5, 0.5, 0.1739], ["N", 0.6667, 0.8333, 0.1739], ["N", 0.5, 0.0, 0.1739], ["N", 0.6667, 0.3333, 0.1739], ["N", 0.8333, 0.6667, 0.1739], ["N", 0.8333, 0.1667, 0.1739], ["Ga", 0.0, 0.5, 0.2143], ["Ga", 0.1667, 0.8333, 0.2143], ["Ga", 0.0, 0.0, 0.2143], ["Ga", 0.1667, 0.3333, 0.2143], ["Ga", 0.3333, 0.6667, 0.2143], ["Ga", 0.3333, 0.1667, 0.2143], ["Ga", 0.5, 0.5, 0.2143], ["Ga", 0.6667, 0.8333, 0.2143], ["Ga", 0.5, 0.0, 0.2143], ["Ga", 0.6667, 0.3333, 0.2143], ["Ga", 0.8333, 0.6667, 0.2143], ["Ga", 0.8333, 0.1667, 0.2143], ["N", 0.1667, 0.6667, 0.2275], ["N", 0.3333, 1.0, 0.2275], ["N", 0.1667, 0.1667, 0.2275], ["N", 0.3333, 0.5, 0.2275], ["N", 0.5, 0.8333, 0.2275], ["N", 0.5, 0.3333, 0.2275], ["N", 0.6667, 0.6667, 0.2275], ["N", 0.8333, 1.0, 0.2275], ["N", 0.6667, 0.1667, 0.2275], ["N", 0.8333, 0.5, 0.2275], ["N", 0.0, 0.8333, 0.2275], ["N", 1.0, 0.3333, 0.2275], ["H", 0.3333, 1.0, 0.2485], ["H", 0.1667, 0.1667, 0.2485], ["H", 0.3333, 0.5, 0.2485], ["H", 0.5, 0.8333, 0.2485], ["H", 0.6667, 0.6667, 0.2485], ["H", 0.6667, 0.1667, 0.2485], ["H", 0.8333, 0.5, 0.2485], ["H", 0.0, 0.8333, 0.2485], ["H", 1.0, 0.3333, 0.2485], ["O", 0.8431, 0.1417, 0.9658], ["Ti", 0.2914, 0.6411, 0.65], ["Ge", 0.4755, 0.9781, 0.6514], ["O", 0.918, 0.6424, 0.6654], ["Ge", 0.9469, 0.5249, 0.7864], ["Ge", 0.1752, 0.4583, 0.9364], ["O", 0.4892, 0.5163, 0.7633], ["O", 0.2597, 0.0754, 0.8139], ["O", 0.377, 0.7215, 0.7385], ["Ge", 0.0215, 0.8584, 0.9509], ["Ti", 0.5377, 0.9215, 0.8025], ["O", 0.6695, 0.5238, 0.8676], ["O", 0.0034, 0.9974, 0.9634], ["O", 0.3071, 0.6408, 0.6144], ["O", 0.0209, 0.3237, 0.8731], ["O", 0.5818, 0.3559, 0.73], ["O", 0.4554, 0.3307, 0.6629], ["O", 0.0042, 0.0388, 0.6153], ["O", 0.6626, 0.7895, 0.9633], ["Ti", 0.1259, 0.2546, 0.8589], ["Ge", 0.4876, 0.3067, 0.9427], ["O", 0.5166, 0.6617, 0.8709], ["Ti", 0.1916, 0.5768, 0.7433], ["Ge", 0.2851, 0.9853, 0.6972], ["O", 0.6495, 0.3362, 0.9588], ["O", 0.8231, 0.6617, 0.6167], ["O", 0.3231, 0.2181, 0.6131], ["O", 0.3, 0.024, 0.8696], ["O", 0.9009, 0.6147, 0.81], ["O", 0.7893, 0.4268, 0.7687], ["Ti", 0.4993, 0.9003, 0.7345], ["O", 0.1341, 0.1732, 0.7717], ["O", 0.5376, 0.4541, 0.9219], ["O", 0.1889, 0.46, 0.9718], ["Ge", 0.808, 0.9172, 0.8281], ["O", 0.9216, 0.8777, 0.7211], ["Ti", 0.98, 0.511, 0.6856], ["O", 0.3317, 0.7118, 0.9599], ["O", 0.8187, 0.5243, 0.9137], ["O", 0.1758, 0.8727, 0.9636], ["Ge", 0.8104, 0.185, 0.6517], ["O", 0.6181, 0.3006, 0.6168], ["O", 0.8259, 0.1895, 0.6167], ["O", 0.0879, 0.9329, 0.764], ["Ge", 0.0624, 0.4943, 0.8813], ["O", 0.8407, 0.9836, 0.9174], ["O", 0.9325, 0.7928, 0.8647], ["Ge", 0.1142, 0.0351, 0.7935], ["O", 0.3888, 0.1572, 0.9232], ["O", 0.3586, 0.0309, 0.6645], ["O", 0.1756, 0.4341, 0.7636], ["O", 0.6967, 0.9313, 0.7299], ["O", 0.3212, 0.8771, 0.9151], ["O", 0.8893, 0.178, 0.7718], ["O", 0.9597, 0.5462, 0.8649], ["Ti", 0.5624, 0.6388, 0.7912], ["Ti", 0.0586, 0.3032, 0.7886], ["O", 0.9685, 0.954, 0.8151], ["Ge", 0.5869, 0.5918, 0.8475], ["O", 0.0669, 0.9047, 0.9153], ["O", 0.9523, 0.4994, 0.6145], ["O", 0.8142, 0.9531, 0.863], ["Ge", 0.4847, 0.3284, 0.6276], ["Ge", 0.7543, 0.8046, 0.7367], ["O", 0.495, 0.5, 0.8189], ["O", 0.886, 0.3459, 0.6693], ["O", 0.1224, 0.8075, 0.6175], ["Ge", 0.7524, 0.3858, 0.7338], ["O", 0.4456, 0.9737, 0.8262], ["O", 0.2366, 0.6068, 0.8713], ["O", 0.1088, 0.5163, 0.7101], ["Ge", 0.9955, 0.6518, 0.6321], ["O", 0.0894, 0.2774, 0.9295], ["Ge", 0.434, 0.4703, 0.6735], ["O", 0.7271, 0.7732, 0.7717], ["Ge", 0.5369, 0.4863, 0.7311], ["Ge", 0.691, 0.6873, 0.6348], ["O", 0.6412, 0.0898, 0.6652], ["Ge", 0.2922, 0.9684, 0.8357], ["Ti", 0.979, 0.6876, 0.8432], ["O", 0.5349, 0.5053, 0.6155], ["O", 0.3793, 0.3023, 0.9692], ["Ti", 0.2667, 0.9966, 0.9058], ["O", 0.5126, 0.0087, 0.9614], ["O", 0.4169, 0.9765, 0.7162], ["O", 0.8783, 0.6985, 0.9614], ["O", 0.3358, 0.5369, 0.919], ["O", 0.8634, 0.5218, 0.7123], ["O", 0.7037, 0.732, 0.8252], ["O", 0.937, 0.4494, 0.9662], ["Ge", 0.6909, 0.5583, 0.9033], ["O", 0.1276, 0.8221, 0.6992], ["O", 0.4183, 0.8097, 0.665], ["Ti", 0.9304, 0.9265, 0.8861], ["O", 0.0849, 0.627, 0.7636], ["O", 0.765, 0.2376, 0.7256], ["O", 0.4725, 0.7355, 0.7984], ["O", 0.5915, 0.6203, 0.6651], ["O", 0.5315, 0.9809, 0.768], ["O", 0.9942, 0.144, 0.7244], ["Ti", 0.0946, 0.058, 0.7371], ["Ti", 0.9648, 0.8086, 0.6866], ["O", 0.0822, 0.0911, 0.8769], ["O", 0.1043, 0.2504, 0.8219], ["O", 0.9957, 0.4158, 0.8033], ["O", 0.5443, 0.8458, 0.9175], ["O", 0.243, 0.0967, 0.7159], ["O", 0.3026, 0.3862, 0.8687], ["O", 0.6753, 0.648, 0.719], ["O", 0.117, 0.6178, 0.6569], ["O", 0.0614, 0.5073, 0.9183], ["O", 0.0701, 0.9781, 0.6703], ["Ge", 0.4271, 0.8616, 0.9406], ["O", 0.8149, 0.2533, 0.9188], ["Ti", 0.9032, 0.1619, 0.9324], ["Ti", 0.8332, 0.4036, 0.9369], ["Ge", 0.9507, 0.9976, 0.6485], ["O", 0.6582, 0.8033, 0.6165], ["O", 0.9035, 0.1068, 0.6651], ["O", 0.2955, 0.4862, 0.6615], ["Ti", 0.8387, 0.1318, 0.7372], ["Ge", 0.3489, 0.5497, 0.8831], ["O", 0.7173, 0.99, 0.8129], ["Ge", 0.6847, 0.8318, 0.9293], ["O", 0.1582, 0.7955, 0.8337], ["O", 0.4666, 0.9706, 0.6162], ["O", 0.3997, 0.4461, 0.7089], ["O", 0.8276, 0.8214, 0.6583], ["O", 0.7425, 0.7355, 0.9087]]}, "structure_after_r2scan": {"lattice_angstrom": [[9.567, 5.524, 0.0], [-9.567, 5.524, 0.0], [0.0, 0.0, 48.481]], "sites_fractional": [["Ga", 0.9958, 0.5002, 0.5782], ["Ga", 0.161, 0.8306, 0.5804], ["Ga", 0.9948, 0.9981, 0.5791], ["Ga", 0.1655, 0.3305, 0.573], ["Ga", 0.3306, 0.6675, 0.5775], ["Ga", 0.3306, 0.1676, 0.5779], ["Ga", 0.5029, 0.5001, 0.5775], ["Ga", 0.6639, 0.8299, 0.5791], ["Ga", 0.4969, 0.9988, 0.5797], ["Ga", 0.6643, 0.3301, 0.5792], ["Ga", 0.829, 0.6629, 0.5779], ["Ga", 0.8291, 0.1647, 0.5795], ["N", 0.1636, 0.6666, 0.5651], ["N", 0.3279, 0.9978, 0.5665], ["N", 0.1616, 0.1628, 0.5645], ["N", 0.3337, 0.4988, 0.5655], ["N", 0.4991, 0.833, 0.5657], ["N", 0.4994, 0.3328, 0.5643], ["N", 0.6657, 0.6664, 0.5644], ["N", 0.8293, 0.9992, 0.5659], ["N", 0.6636, 0.1641, 0.5657], ["N", 0.8277, 0.4967, 0.5647], ["N", 0.9959, 0.8326, 0.5658], ["N", 0.9985, 0.3329, 0.5659], ["Ga", 0.166, 0.6673, 0.5253], ["Ga", 0.3325, 0.9991, 0.526], ["Ga", 0.1661, 0.1647, 0.5244], ["Ga", 0.3349, 0.5011, 0.5246], ["Ga", 0.5008, 0.8342, 0.5256], ["Ga", 0.5007, 0.3334, 0.5249], ["Ga", 0.6673, 0.6672, 0.5249], ["Ga", 0.8327, 0.9998, 0.5257], ["Ga", 0.6658, 0.1663, 0.5257], ["Ga", 0.8317, 0.4994, 0.5251], ["Ga", 0.9997, 0.8333, 0.5256], ["Ga", 0.9982, 0.3333, 0.5249], ["N", 0.0, 0.5, 0.512], ["N", 0.1667, 0.8333, 0.512], ["N", 0.0, 0.0, 0.512], ["N", 0.1667, 0.3333, 0.512], ["N", 0.3333, 0.6667, 0.512], ["N", 0.3333, 0.1667, 0.512], ["N", 0.5, 0.5, 0.512], ["N", 0.6667, 0.8333, 0.512], ["N", 0.5, 0.0, 0.512], ["N", 0.6667, 0.3333, 0.512], ["N", 0.8333, 0.6667, 0.512], ["N", 0.8333, 0.1667, 0.512], ["Ga", 0.0, 0.5, 0.4716], ["Ga", 0.1667, 0.8333, 0.4716], ["Ga", 0.0, 0.0, 0.4716], ["Ga", 0.1667, 0.3333, 0.4716], ["Ga", 0.3333, 0.6667, 0.4716], ["Ga", 0.3333, 0.1667, 0.4716], ["Ga", 0.5, 0.5, 0.4716], ["Ga", 0.6667, 0.8333, 0.4716], ["Ga", 0.5, 0.0, 0.4716], ["Ga", 0.6667, 0.3333, 0.4716], ["Ga", 0.8333, 0.6667, 0.4716], ["Ga", 0.8333, 0.1667, 0.4716], ["N", 0.1667, 0.6667, 0.4584], ["N", 0.3333, 1.0, 0.4584], ["N", 0.1667, 0.1667, 0.4584], ["N", 0.3333, 0.5, 0.4584], ["N", 0.5, 0.8333, 0.4584], ["N", 0.5, 0.3333, 0.4584], ["N", 0.6667, 0.6667, 0.4584], ["N", 0.8333, 1.0, 0.4584], ["N", 0.6667, 0.1667, 0.4584], ["N", 0.8333, 0.5, 0.4584], ["N", 0.0, 0.8333, 0.4584], ["N", 1.0, 0.3333, 0.4584], ["Ga", 0.1667, 0.6667, 0.418], ["Ga", 0.3333, 1.0, 0.418], ["Ga", 0.1667, 0.1667, 0.418], ["Ga", 0.3333, 0.5, 0.418], ["Ga", 0.5, 0.8333, 0.418], ["Ga", 0.5, 0.3333, 0.418], ["Ga", 0.6667, 0.6667, 0.418], ["Ga", 0.8333, 1.0, 0.418], ["Ga", 0.6667, 0.1667, 0.418], ["Ga", 0.8333, 0.5, 0.418], ["Ga", 0.0, 0.8333, 0.418], ["Ga", 1.0, 0.3333, 0.418], ["N", 0.0, 0.5, 0.4048], ["N", 0.1667, 0.8333, 0.4048], ["N", 0.0, 0.0, 0.4048], ["N", 0.1667, 0.3333, 0.4048], ["N", 0.3333, 0.6667, 0.4048], ["N", 0.3333, 0.1667, 0.4048], ["N", 0.5, 0.5, 0.4048], ["N", 0.6667, 0.8333, 0.4048], ["N", 0.5, 0.0, 0.4048], ["N", 0.6667, 0.3333, 0.4048], ["N", 0.8333, 0.6667, 0.4048], ["N", 0.8333, 0.1667, 0.4048], ["Ga", 0.0, 0.5, 0.3645], ["Ga", 0.1667, 0.8333, 0.3645], ["Ga", 0.0, 0.0, 0.3645], ["Ga", 0.1667, 0.3333, 0.3645], ["Ga", 0.3333, 0.6667, 0.3645], ["Ga", 0.3333, 0.1667, 0.3645], ["Ga", 0.5, 0.5, 0.3645], ["Ga", 0.6667, 0.8333, 0.3645], ["Ga", 0.5, 0.0, 0.3645], ["Ga", 0.6667, 0.3333, 0.3645], ["Ga", 0.8333, 0.6667, 0.3645], ["Ga", 0.8333, 0.1667, 0.3645], ["N", 0.1667, 0.6667, 0.3512], ["N", 0.3333, 1.0, 0.3512], ["N", 0.1667, 0.1667, 0.3512], ["N", 0.3333, 0.5, 0.3512], ["N", 0.5, 0.8333, 0.3512], ["N", 0.5, 0.3333, 0.3512], ["N", 0.6667, 0.6667, 0.3512], ["N", 0.8333, 1.0, 0.3512], ["N", 0.6667, 0.1667, 0.3512], ["N", 0.8333, 0.5, 0.3512], ["N", 0.0, 0.8333, 0.3512], ["N", 1.0, 0.3333, 0.3512], ["H", 0.3333, 1.0, 0.3302], ["H", 0.1667, 0.1667, 0.3302], ["H", 0.3333, 0.5, 0.3302], ["H", 0.5, 0.8333, 0.3302], ["H", 0.6667, 0.6667, 0.3302], ["H", 0.6667, 0.1667, 0.3302], ["H", 0.8333, 0.5, 0.3302], ["H", 0.0, 0.8333, 0.3302], ["H", 1.0, 0.3333, 0.3302], ["Ga", 0.0004, 0.4969, 0.0008], ["Ga", 0.1722, 0.8378, 0.0007], ["Ga", 0.0009, 0.0023, 0.0005], ["Ga", 0.169, 0.3399, 0.0006], ["Ga", 0.3335, 0.6668, 0.9974], ["Ga", 0.3353, 0.1726, 0.0001], ["Ga", 0.5039, 0.5003, 0.0064], ["Ga", 0.6689, 0.8324, 0.9998], ["Ga", 0.5033, 0.9999, 0.9987], ["Ga", 0.671, 0.3344, 0.9991], ["Ga", 0.8428, 0.6723, 0.9989], ["Ga", 0.8375, 0.1661, 0.0023], ["N", 0.1677, 0.6664, 0.0124], ["N", 0.34, 0.0072, 0.0128], ["N", 0.1684, 0.1722, 0.0128], ["N", 0.34, 0.5056, 0.0138], ["N", 0.5018, 0.8329, 0.0126], ["N", 0.5073, 0.3348, 0.0143], ["N", 0.673, 0.667, 0.0132], ["N", 0.8328, 0.9961, 0.0142], ["N", 0.6691, 0.1682, 0.0124], ["N", 0.833, 0.5017, 0.0129], ["N", 0.0048, 0.8371, 0.0142], ["N", 0.0015, 0.3331, 0.015], ["Ga", 0.1669, 0.6666, 0.053], ["Ga", 0.3345, 0.0009, 0.0531], ["Ga", 0.1664, 0.1673, 0.0533], ["Ga", 0.333, 0.5014, 0.0541], ["Ga", 0.5001, 0.8332, 0.0528], ["Ga", 0.5013, 0.3322, 0.0544], ["Ga", 0.6696, 0.6685, 0.0539], ["Ga", 0.8332, 0.999, 0.0539], ["Ga", 0.6664, 0.1666, 0.0531], ["Ga", 0.8329, 0.5004, 0.0531], ["Ga", 0.0005, 0.8337, 0.0537], ["Ga", 0.0, 0.3334, 0.0543], ["N", 0.0, 0.5, 0.0668], ["N", 0.1667, 0.8333, 0.0668], ["N", 0.0, 0.0, 0.0668], ["N", 0.1667, 0.3333, 0.0668], ["N", 0.3333, 0.6667, 0.0668], ["N", 0.3333, 0.1667, 0.0668], ["N", 0.5, 0.5, 0.0668], ["N", 0.6667, 0.8333, 0.0668], ["N", 0.5, 0.0, 0.0668], ["N", 0.6667, 0.3333, 0.0668], ["N", 0.8333, 0.6667, 0.0668], ["N", 0.8333, 0.1667, 0.0668], ["Ga", 0.0, 0.5, 0.1071], ["Ga", 0.1667, 0.8333, 0.1071], ["Ga", 0.0, 0.0, 0.1071], ["Ga", 0.1667, 0.3333, 0.1071], ["Ga", 0.3333, 0.6667, 0.1071], ["Ga", 0.3333, 0.1667, 0.1071], ["Ga", 0.5, 0.5, 0.1071], ["Ga", 0.6667, 0.8333, 0.1071], ["Ga", 0.5, 0.0, 0.1071], ["Ga", 0.6667, 0.3333, 0.1071], ["Ga", 0.8333, 0.6667, 0.1071], ["Ga", 0.8333, 0.1667, 0.1071], ["N", 0.1667, 0.6667, 0.1203], ["N", 0.3333, 1.0, 0.1203], ["N", 0.1667, 0.1667, 0.1203], ["N", 0.3333, 0.5, 0.1203], ["N", 0.5, 0.8333, 0.1203], ["N", 0.5, 0.3333, 0.1203], ["N", 0.6667, 0.6667, 0.1203], ["N", 0.8333, 1.0, 0.1203], ["N", 0.6667, 0.1667, 0.1203], ["N", 0.8333, 0.5, 0.1203], ["N", 0.0, 0.8333, 0.1203], ["N", 1.0, 0.3333, 0.1203], ["Ga", 0.1667, 0.6667, 0.1607], ["Ga", 0.3333, 1.0, 0.1607], ["Ga", 0.1667, 0.1667, 0.1607], ["Ga", 0.3333, 0.5, 0.1607], ["Ga", 0.5, 0.8333, 0.1607], ["Ga", 0.5, 0.3333, 0.1607], ["Ga", 0.6667, 0.6667, 0.1607], ["Ga", 0.8333, 1.0, 0.1607], ["Ga", 0.6667, 0.1667, 0.1607], ["Ga", 0.8333, 0.5, 0.1607], ["Ga", 0.0, 0.8333, 0.1607], ["Ga", 1.0, 0.3333, 0.1607], ["N", 0.0, 0.5, 0.1739], ["N", 0.1667, 0.8333, 0.1739], ["N", 0.0, 0.0, 0.1739], ["N", 0.1667, 0.3333, 0.1739], ["N", 0.3333, 0.6667, 0.1739], ["N", 0.3333, 0.1667, 0.1739], ["N", 0.5, 0.5, 0.1739], ["N", 0.6667, 0.8333, 0.1739], ["N", 0.5, 0.0, 0.1739], ["N", 0.6667, 0.3333, 0.1739], ["N", 0.8333, 0.6667, 0.1739], ["N", 0.8333, 0.1667, 0.1739], ["Ga", 0.0, 0.5, 0.2143], ["Ga", 0.1667, 0.8333, 0.2143], ["Ga", 0.0, 0.0, 0.2143], ["Ga", 0.1667, 0.3333, 0.2143], ["Ga", 0.3333, 0.6667, 0.2143], ["Ga", 0.3333, 0.1667, 0.2143], ["Ga", 0.5, 0.5, 0.2143], ["Ga", 0.6667, 0.8333, 0.2143], ["Ga", 0.5, 0.0, 0.2143], ["Ga", 0.6667, 0.3333, 0.2143], ["Ga", 0.8333, 0.6667, 0.2143], ["Ga", 0.8333, 0.1667, 0.2143], ["N", 0.1667, 0.6667, 0.2275], ["N", 0.3333, 1.0, 0.2275], ["N", 0.1667, 0.1667, 0.2275], ["N", 0.3333, 0.5, 0.2275], ["N", 0.5, 0.8333, 0.2275], ["N", 0.5, 0.3333, 0.2275], ["N", 0.6667, 0.6667, 0.2275], ["N", 0.8333, 1.0, 0.2275], ["N", 0.6667, 0.1667, 0.2275], ["N", 0.8333, 0.5, 0.2275], ["N", 0.0, 0.8333, 0.2275], ["N", 1.0, 0.3333, 0.2275], ["H", 0.3333, 1.0, 0.2485], ["H", 0.1667, 0.1667, 0.2485], ["H", 0.3333, 0.5, 0.2485], ["H", 0.5, 0.8333, 0.2485], ["H", 0.6667, 0.6667, 0.2485], ["H", 0.6667, 0.1667, 0.2485], ["H", 0.8333, 0.5, 0.2485], ["H", 0.0, 0.8333, 0.2485], ["H", 1.0, 0.3333, 0.2485], ["O", 0.8557, 0.1412, 0.9659], ["Ti", 0.2982, 0.6406, 0.6499], ["Ge", 0.4824, 0.9777, 0.6513], ["O", 0.9228, 0.6383, 0.6658], ["Ge", 0.9428, 0.5003, 0.7856], ["Ge", 0.1729, 0.4392, 0.9343], ["O", 0.4911, 0.4887, 0.7627], ["O", 0.2619, 0.0493, 0.813], ["O", 0.3779, 0.6997, 0.7385], ["Ge", 0.0236, 0.8543, 0.9509], ["Ti", 0.5368, 0.8924, 0.8021], ["O", 0.6582, 0.4989, 0.8686], ["O", 0.005, 0.9939, 0.9629], ["O", 0.3137, 0.6457, 0.6143], ["O", 0.0142, 0.3042, 0.871], ["O", 0.5834, 0.334, 0.7275], ["O", 0.4704, 0.3361, 0.6629], ["O", 0.015, 0.0399, 0.6156], ["O", 0.662, 0.7837, 0.9634], ["Ti", 0.1211, 0.2346, 0.8583], ["Ge", 0.4843, 0.2806, 0.9417], ["O", 0.5103, 0.6455, 0.8683], ["Ti", 0.1917, 0.5546, 0.7431], ["Ge", 0.295, 0.9796, 0.6981], ["O", 0.6479, 0.3191, 0.9585], ["O", 0.8256, 0.6561, 0.6169], ["O", 0.3319, 0.2203, 0.6135], ["O", 0.2935, 0.9943, 0.8688], ["O", 0.895, 0.5908, 0.8086], ["O", 0.7879, 0.4008, 0.7672], ["Ti", 0.5005, 0.8781, 0.7344], ["O", 0.1305, 0.1484, 0.7722], ["O", 0.5321, 0.4348, 0.9231], ["O", 0.1835, 0.4405, 0.9694], ["Ge", 0.8089, 0.891, 0.8275], ["O", 0.9236, 0.861, 0.7212], ["Ti", 0.9885, 0.5058, 0.6853], ["O", 0.3373, 0.7009, 0.9604], ["O", 0.8144, 0.5057, 0.9137], ["O", 0.1777, 0.8681, 0.9635], ["Ge", 0.8162, 0.182, 0.6511], ["O", 0.6298, 0.3071, 0.6167], ["O", 0.8311, 0.1834, 0.6163], ["O", 0.0907, 0.9117, 0.7634], ["Ge", 0.0548, 0.4738, 0.8799], ["O", 0.8406, 0.9655, 0.9169], ["O", 0.9305, 0.7716, 0.865], ["Ge", 0.1145, 0.0103, 0.7934], ["O", 0.4051, 0.1405, 0.919], ["O", 0.3681, 0.0309, 0.6655], ["O", 0.1705, 0.4082, 0.7629], ["O", 0.6979, 0.909, 0.7297], ["O", 0.3151, 0.8538, 0.9153], ["O", 0.8848, 0.1538, 0.7711], ["O", 0.9497, 0.5233, 0.8635], ["Ti", 0.5639, 0.612, 0.7905], ["Ti", 0.0531, 0.2784, 0.7882], ["O", 0.9685, 0.9211, 0.8147], ["Ge", 0.5825, 0.5683, 0.8472], ["O", 0.0674, 0.8933, 0.9152], ["O", 0.9609, 0.4981, 0.6146], ["O", 0.8162, 0.9344, 0.8619], ["Ge", 0.4944, 0.331, 0.6276], ["Ge", 0.7558, 0.7825, 0.7365], ["O", 0.4967, 0.4742, 0.8183], ["O", 0.8933, 0.3448, 0.6679], ["O", 0.1234, 0.8058, 0.6176], ["Ge", 0.7545, 0.3652, 0.7321], ["O", 0.4416, 0.9401, 0.8261], ["O", 0.2277, 0.5875, 0.869], ["O", 0.1139, 0.5007, 0.7096], ["Ge", 0.9981, 0.6489, 0.6321], ["O", 0.0899, 0.2603, 0.9258], ["Ge", 0.4409, 0.4711, 0.673], ["O", 0.7283, 0.7498, 0.7715], ["Ge", 0.5387, 0.4642, 0.73], ["Ge", 0.6962, 0.6874, 0.6348], ["O", 0.6481, 0.0897, 0.6649], ["Ge", 0.2902, 0.94, 0.8351], ["Ti", 0.972, 0.6664, 0.8419], ["O", 0.5405, 0.5078, 0.6156], ["O", 0.3614, 0.2575, 0.9661], ["Ti", 0.2671, 0.9771, 0.9053], ["O", 0.5106, 1.0, 0.9609], ["O", 0.4224, 0.9606, 0.7165], ["O", 0.8785, 0.6957, 0.9613], ["O", 0.3337, 0.5277, 0.917], ["O", 0.8688, 0.5071, 0.7121], ["O", 0.7052, 0.7058, 0.8251], ["O", 0.9354, 0.4429, 0.9657], ["Ge", 0.684, 0.5377, 0.9041], ["O", 0.1351, 0.8187, 0.6989], ["O", 0.4268, 0.8091, 0.6646], ["Ti", 0.9319, 0.9093, 0.8857], ["O", 0.0831, 0.603, 0.7631], ["O", 0.7688, 0.2178, 0.7239], ["O", 0.4714, 0.7069, 0.7975], ["O", 0.5958, 0.626, 0.6653], ["O", 0.533, 0.9563, 0.768], ["O", 0.9996, 0.1277, 0.7245], ["Ti", 0.0982, 0.0401, 0.7372], ["Ti", 0.9722, 0.8052, 0.6859], ["O", 0.0837, 0.0729, 0.8762], ["O", 0.0965, 0.2218, 0.8214], ["O", 0.9913, 0.3918, 0.8028], ["O", 0.5462, 0.8379, 0.9173], ["O", 0.2551, 0.0902, 0.7175], ["O", 0.2974, 0.3704, 0.8673], ["O", 0.6802, 0.6261, 0.7188], ["O", 0.1242, 0.6178, 0.6571], ["O", 0.0573, 0.4885, 0.9168], ["O", 0.077, 0.9806, 0.6716], ["Ge", 0.4278, 0.8498, 0.9407], ["O", 0.8147, 0.2341, 0.9185], ["Ti", 0.9052, 0.1454, 0.9319], ["Ti", 0.8306, 0.3847, 0.9366], ["Ge", 0.9601, 0.9984, 0.6488], ["O", 0.6694, 0.8071, 0.6163], ["O", 0.9091, 0.1052, 0.6652], ["O", 0.3011, 0.4831, 0.6606], ["Ti", 0.84, 0.1105, 0.7361], ["Ge", 0.3433, 0.5353, 0.881], ["O", 0.718, 0.9616, 0.8116], ["Ge", 0.6826, 0.817, 0.9289], ["O", 0.1518, 0.7688, 0.8326], ["O", 0.4696, 0.9763, 0.6163], ["O", 0.4038, 0.4393, 0.7083], ["O", 0.8382, 0.8202, 0.6577], ["O", 0.7329, 0.7146, 0.9085]]}, "definitions": "The barrier for holes is the channel's valence edge less the insulator's, and that for electrons is the insulator's conduction edge less the channel's. By our own rule, the glass's valence edge passes over one filled level for every 20 anions, which in oxides usually puts it 0.2 to 0.7 eV under the highest, and with nitrogen can put it further. Its conduction edge passes over up to as many empty levels that are spread over fewer than ten atoms.", "run_times": ["r²SCAN and HSE06 on the channel's crystal (4 atoms): 11 s on 16 vCPUs (Intel Xeon).", "melt, quench and vibrations of the glass with PET-MAD, 6 runs (111 atoms): 1,982 to 6,441 s each on 4 vCPUs (AMD EPYC).", "r²SCAN relaxation of the glass in the DFT code, 6 runs (111 atoms): 263 to 466 s each on 16 vCPUs (Intel Xeon).", "levels of the glass in the DFT code, once with HSE06 and twice with dielectric-dependent PBE0, 6 runs (111 atoms): 652 to 843 s each on 16 vCPUs (Intel Xeon).", "melt and quench of the insulator on the channel with PET-MAD, 10 runs (297 atoms): 1,392 to 2,674 s each on 16 vCPUs (AMD EPYC).", "r²SCAN relaxation of the stack in the DFT code, 10 runs (387 atoms): 371 to 1,513 s each on 16 vCPUs (AMD EPYC, Intel Xeon)."]}